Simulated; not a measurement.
{"what": "Modifying a surface, as before an etch: O replaced by 2 F, on bare rutile GeO₂(110)", "coverage": "4 exchanges in the cell, which is 3.7 per nm², or 2/3 for each (1×1) cell of the unreconstructed face", "series": "The coverage changes, through 1, 2, 3, 4, 6 and 9 in the cell.", "method": "Plane-wave PAW DFT in our DFT code, with a smooth cutoff centred on 570 eV, a Γ-centred 2×2 mesh, a dipole correction, and Gaussian smearing of 0.02 eV, extrapolated to zero. Slabs and gases were relaxed in r²SCAN+rVV10. RPBE, rev-vdW-DF2 and HSE06 are single points on the r²SCAN+rVV10 structures and lattice, and of those only rev-vdW-DF2 has dispersion. The cell keeps the untreated lattice, so a modified layer can be strained. Energies have no zero-point, thermal or spin–orbit terms, and none is a barrier. Each slab's energy had a search for lower electronic states, spin-polarised ones included (a lighter one in HSE06). Each gas is the lowest of a few shapes, in each functional's own lowest spin, which needn't be the measured ground state.", "starting_surface": "Ge₄₈O₉₆, over 107.1 Å². The slab was cut from the bulk crystal, with 4 trilayers, of which the lowest 2 are held. Its back is bare and relaxed. Binding on this face changes with the number of layers. On the bare slab, split water is bound about 0.1 eV (7%) more weakly than with five or six.", "search": "Basin hopping with short anneals, on the learned potentials PET-MAD-XS and PET-MAD-S (1.6), which have no spin, tried 10,386 structures, with the added atoms on the surface, in its bonds and beneath it. The lowest structures at a lower coverage (repeated at other sites) and with other added elements were also tried here, first on a learned potential. The surface's own atoms could move, but none was added or lost beyond the exchange, which fixes only the net composition. A structure didn't count if a molecule had come off, if two like added atoms had bonded, if one lay among the held atoms, or if it stood over 6 Å above the starting top. DFT calculated 16 of them and relaxed 10, with PET-MAD-S choosing the optimiser's steps. The lowest in this cell needn't be the real surface's form, nor one that it can reach.", "known_errors": "This surface's values haven't been checked against measurements. On elemental metals, r²SCAN+rVV10 overbound 14 measured adatoms by a mean 12% of their bonds (0.41 eV), and RPBE erred by 5%. Against nine measured enthalpies of reactions among main-group gases, the bare electronic energies were off by a mean 2% (0.16 eV) in r²SCAN+rVV10, 8% in RPBE, 5% in rev-vdW-DF2 and 2% in HSE06. Against four of tungsten's fluorides, which also lack spin–orbit coupling, r²SCAN+rVV10 overbound by a mean 7% (0.9 eV). Removal energies haven't been checked against measurements, and aren't etch rates. They can jump by several eV between coverages, with how well the hole heals. Of about 1,600 whose remaining atoms another calculation also reached, a fifth were over 10% lower with the rest in its lowest known form. RPBE's removal energies can be far below the others'. In one test each on Si, TiN and HfO₂, relaxing the slabs in RPBE at its own volume raised them by 1, 5 and 19% (up to 0.65 eV), which closed under a fifth of that difference. A second search, twice as hard and from another seed, ended over 0.05 eV a cell above or below the first in 3 of 78 plain overlayers, and in 33 of 76 rebuilt layers. Those 33 differed by a median 3% of the mean reaction energy (0.04 eV), and four by over 10%. On the same structures and one k-point, VASP differed from our DFT code by a mean 0.7% in both 173 reaction energies (0.01 eV) and 100 removal energies (0.03 eV).", "lowest_structure_in_r²SCAN+rVV10": "The added atoms lie on the surface, and break none of its back bonds.", "reaction_energies_eV (negative is downhill)": [{"reaction": "O(surface) + 2 HF(g) → 2 F(surface) + H₂O(g)", "mean_from_the_starting_surface": {"r²SCAN+rVV10": -1.46, "RPBE": -0.77, "rev-vdW-DF2": -1.12, "HSE06": -1.15}, "methods_on_its_sign": "they agree", "mean_from_3_to_4_in_the_cell": {"r²SCAN+rVV10": -1.05, "RPBE": -0.27, "rev-vdW-DF2": -0.69, "HSE06": -0.7}}, {"reaction": "O(surface) + F₂(g) → 2 F(surface) + 1/2 O₂(g)", "mean_from_the_starting_surface": {"r²SCAN+rVV10": -4.6, "RPBE": -3.8, "rev-vdW-DF2": -4.12, "HSE06": -4.35}, "methods_on_its_sign": "they agree"}], "taking_off_an_atom": {"about": "The energy to take one atom of the surface into the gas, alone or with ligands from within 5 Å. PET-MAD-S ranked up to 12 unlike atoms that have enough within that reach, mostly with only their own and the nearest others, and DFT relaxed what the easiest of those left behind. That had no further search, so each value is an upper bound on its reaction's energy in this cell. A lone atom was taken from a modified site. Bonds and moves are net changes, since a like atom can drop into the hole. Only these products were tried.", "from_this_surface": [{"leaves_as": "GeF₄(g)", "its_unpaired_electrons_in_r²SCAN+rVV10": 0, "energy_eV": {"r²SCAN+rVV10": 4.03, "RPBE": 0.87, "rev-vdW-DF2": 2.96, "HSE06": 2.75}, "methods_on_the_sign": "they agree", "bonds_cut": {"Ge–O": 5, "Ge–F": 5}, "net_bonds_gained_by_the_rest": {"Ge–O": 1}, "its_ligands": "It had 1 of its 4 ligands, and took 3 from other atoms.", "atoms_tried": 4, "largest_move_of_the_rest_Å": 2.83}]}, "the_modified_layer": {"about": "All in r²SCAN+rVV10, as means over each group. For the surface's own atoms, two numbers are the values before and after the modification. Bonds are judged by distance. A back bond joins two of the starting surface's atoms, other than H and terminal groups, and counts as broken once it's 25% longer or another atom has gone into it. ICOHP (more negative for a stronger covalent bond, and not a bond energy) and the bond order ICOBI come from our DFT code's own, still provisional projection, and compare only between bonds of the same elements. Bader's charges are left out where their basins are in doubt. Löwdin's depend on the projection, and show only trends.", "added_atoms": [{"atoms": "4 F, bonded to 1 Ge", "height_over_those_Å": 1.73, "Bader_charge_e": -0.71, "Löwdin_charge_e": -0.48, "F–Ge": {"length_Å": 1.727, "ICOHP_eV": -7.55, "ICOBI": 0.64}}, {"atoms": "4 F, bonded to 2 Ge", "height_over_those_Å": 1.23, "Bader_charge_e": -0.71, "Löwdin_charge_e": -0.4, "F–Ge": {"length_Å": 1.922, "ICOHP_eV": -4.49, "ICOBI": 0.38}}], "lowest_and_highest_added_atom_over_the_starting_top_Å": [-0.05, 0.53], "mean_distance_to_the_nearest_like_added_atom_Å": {"F": 2.86}, "the_surface's_atoms": [{"atoms": "8 Ge, bonded to 1 F of the added atoms", "rise_Å": 0.06, "Bader_charge_e": [2.54, 2.62], "change_of_Löwdin_charge_e": 0.05, "back_bonds_an_atom": {"before": 5.5, "kept": 5.0, "lost_in_the_exchange": 0.5}, "kept_back_bonds": {"to": "O", "length_Å": [1.893, 1.899], "ICOHP_eV": [-5.73, -5.61], "ICOBI": [0.55, 0.519]}}, {"atoms": "2 Ge, bonded to 2 F of the added atoms", "rise_Å": -0.28, "Bader_charge_e": [2.56, 2.65], "change_of_Löwdin_charge_e": 0.1, "back_bonds_an_atom": {"before": 6.0, "kept": 4.0, "lost_in_the_exchange": 2.0}, "kept_back_bonds": {"to": "O", "length_Å": [1.972, 1.856], "ICOHP_eV": [-4.6, -6.29], "ICOBI": [0.426, 0.578]}}], "broken_back_bonds_in_the_cell": 0}, "levels_eV": {"about": "The edges are the highest filled and lowest empty levels on the mesh, from the vacuum over the top face. The whole slab's are often states of its untreated back, so the upper half's take only levels with a third or more of their weight above about the starting slab's middle, and can jump by 1 eV or more as a level crosses that share. They are a thin slab's, which may be surface states, and aren't the bulk's ionisation energy or electron affinity.", "edges": {"r²SCAN+rVV10": {"before": {"whole_slab": [-8.27, -5.98], "upper_half": [-8.28, -5.98]}, "after": {"whole_slab": [-9.17, -6.83], "upper_half": [-9.17, -6.2]}}, "HSE06": {"before": {"whole_slab": [-9.12, -5.65], "upper_half": [-9.13, -5.65]}, "after": {"whole_slab": [-10.12, -6.54], "upper_half": [-10.12, -5.9]}}}, "rise_of_the_vacuum_level_over_the_held_atoms'_potential": {"r²SCAN+rVV10": 0.96, "RPBE": 0.98, "rev-vdW-DF2": 0.95, "HSE06": 1.01}}, "other_structures": {"others_that_r²SCAN+rVV10_relaxed_to_within_0.01_to_0.2_eV_a_cell": 5, "some_with_other_sites_or_bonds (which needn't be the next lowest)": [{"r²SCAN+rVV10_energy_above_this_one_eV_a_cell": 0.74, "added_atoms": "4 F bonded to 1 Ge; 3 F bonded to 2 Ge; 1 F bonded to 2 Ge, with at least one of those over 0.6 Å above it. Broken bonds of the surface's own: 0."}]}, "structure": {"about": "Relaxed in r²SCAN+rVV10, in Cartesian Å, and without its 102 deepest atoms.", "cell": [[10.619, 0.0, 0.0], [3.333, 10.083, 0.0], [0.0, 0.0, 31.0]], "added": ["F 11.13 4.21 14.46", "F 7.49 9.25 14.46", "F 8.78 2.51 14.46", "F 5.14 7.55 14.46", "F 2.31 1.67 13.88", "F 0.01 0.01 13.88", "F 9.28 6.71 13.88", "F 6.99 5.05 13.88"], "others": ["O 4.65 3.36 13.88", "O 11.62 8.40 13.88", "Ge 8.79 2.52 12.73", "Ge 11.12 4.20 12.73", "Ge 7.48 9.24 12.73", "Ge 5.15 7.56 12.73", "Ge 3.56 2.57 12.71", "Ge 10.53 7.61 12.71", "Ge 5.74 4.15 12.71", "Ge 12.72 9.19 12.71", "O 2.40 4.09 12.68", "O 4.66 5.73 12.68", "O 9.38 9.14 12.68", "O 8.30 0.69 12.68", "O 11.62 6.04 12.68", "O 3.25 7.67 12.68", "O 4.64 0.99 12.68", "O 6.90 2.63 12.68", "O 10.69 2.35 12.64", "O 7.04 7.39 12.64", "O 9.23 4.37 12.64", "O 5.59 9.41 12.64", "Ge 1.16 0.84 12.59", "Ge 8.14 5.88 12.59", "Ge 2.83 5.88 12.43", "Ge 6.47 0.84 12.43", "O 13.91 10.05 11.49", "O 2.37 1.71 11.49", "O 6.93 5.01 11.49", "O 9.34 6.75 11.49", "O 4.65 3.36 11.40", "O 11.62 8.40 11.40", "O 5.14 7.55 10.75", "O 8.78 2.51 10.75", "O 11.13 4.21 10.75", "O 7.49 9.25 10.75", "O 2.83 5.88 10.64", "O 6.47 0.84 10.64"]}, "run_times": ["r²SCAN+rVV10 relaxation of the starting surface in our DFT code, with other functionals' single points (144 atoms): 1,311 s on 16 vCPUs (Intel Xeon).", "r²SCAN+rVV10 relaxations of a gas in our DFT code, with other functionals' single points, 5 runs (2 to 5 atoms): 71 to 1,851 s each on 8 vCPUs (AMD EPYC).", "relaxations with the treatment undone, on the learned potential PET-MAD-S (1.6): 108 s on 16 vCPUs (Intel Xeon 6975P-C).", "HSE06 single points in our DFT code, from r²SCAN+rVV10's states, 2 runs (144 to 148 atoms): 51 to 72 s each on one H100.", "basin hopping on the learned potentials PET-MAD-XS and PET-MAD-S (1.6), 2 runs (148 atoms): 3,176 to 3,191 s each on 16 vCPUs (Intel Xeon).", "r²SCAN+rVV10 relaxations of a coverage's candidates in our DFT code, with other functionals' single points (148 atoms): 2,570 s on 16 vCPUs (AMD EPYC).", "relaxations with a learned potential, and not DFT, 3 runs (148 atoms): 1 to 2 s each on one shared H100.", "r²SCAN+rVV10 relaxations of the surfaces that products leave behind, in our DFT code, with other functionals' single points (143 atoms): 924 s on 16 vCPUs (Intel Xeon 6975P-C)."]}